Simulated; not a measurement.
{"series": "Responses to fields and strains: HfO2 with n Ba on cation sites and n anion vacancies, in a cell of 32 formula units, as a (111) film at +2% strain", "what_changes": "the number n", "about": "These values are gathered from the members' own records, and the series may have further members that aren't given here. A pair of members is compared in the methods that have both. The methods disagree on it if two put it in opposite orders, each by more than any stated margin, and it's otherwise too close to tell if one is within that margin. Signs are counted likewise. A percentage is null where the mean size is within the margin. Agreement between methods doesn't show that they're right.", "quantities": [{"quantity": "the polar phase's static permittivity normal to the film", "methods_and_checks": ["DFT, for one domain at 0 K, from structures that the learned potential PET-MAD proposed. Each functional has its own relaxations. Against measurements, the static permittivity of stress-free cells in r²SCAN+rVV10 had errors of −31 to +145% (8 values) in HfO2 and its alloys and −11 to +27% (6 values) in ZrO2 and its alloys."], "members": [{"member": "n = 0 (Hf32O64)", "r²SCAN+rVV10": 21.5, "r²SCAN": 22.3, "PBEsol": 22.9, "LDA": 21.6}, {"member": "n = 1 (Hf31BaO63)", "r²SCAN+rVV10": 21.7, "r²SCAN": 22.7, "PBEsol": 23.1, "LDA": 21.8}, {"member": "n = 2 (Hf30Ba2O62)", "note": "In r²SCAN and PBEsol the polar cell lies 26 to 28% of the way from the pure phase to the tetragonal phase, so its piezoelectric constants can be far from an undistorted one's.", "r²SCAN+rVV10": 26.9, "r²SCAN": 31.1, "PBEsol": 29.6, "LDA": 25.7}], "agreement": {"margin": 0.3, "all methods": {"on_each_member's_sign": {"agree": 3, "disagree": 0}, "on_each_pair's_order": {"agree": 2, "disagree": 0, "too_close_to_tell": 1}}, "r²SCAN against r²SCAN+rVV10": {"on_each_member's_sign": {"agree": 3, "disagree": 0}, "on_each_pair's_order": {"agree": 2, "disagree": 0, "too_close_to_tell": 1}, "mean_difference": 2.0, "mean_absolute_difference_as_percent_of_the_mean_size": 8.6, "mean_absolute_difference_in_changes_between_members_as_percent_of_their_mean_size": 63.0}, "PBEsol against r²SCAN+rVV10": {"on_each_member's_sign": {"agree": 3, "disagree": 0}, "on_each_pair's_order": {"agree": 2, "disagree": 0, "too_close_to_tell": 1}, "mean_difference": 1.83, "mean_absolute_difference_as_percent_of_the_mean_size": 7.8, "mean_absolute_difference_in_changes_between_members_as_percent_of_their_mean_size": 24.1}, "LDA against r²SCAN+rVV10": {"on_each_member's_sign": {"agree": 3, "disagree": 0}, "on_each_pair's_order": {"agree": 2, "disagree": 0, "too_close_to_tell": 1}, "mean_difference": -0.333, "mean_absolute_difference_as_percent_of_the_mean_size": 2.0, "mean_absolute_difference_in_changes_between_members_as_percent_of_their_mean_size": 24.1}}}, {"quantity": "the polar phase's e33, in C/m²", "methods_and_checks": ["DFT, for one domain at 0 K, from structures that the learned potential PET-MAD proposed. Each functional has its own relaxations. Signs are for an axis along the polarisation, as counted from the fluorite structure. This quantity wasn't checked against measurements in HfO2 or ZrO2."], "members": [{"member": "n = 0 (Hf32O64)", "r²SCAN+rVV10": -1.41, "r²SCAN": -1.45, "PBEsol": -1.36, "LDA": -1.36}, {"member": "n = 1 (Hf31BaO63)", "r²SCAN+rVV10": -1.45, "r²SCAN": -1.67, "PBEsol": -1.4, "LDA": -1.35}, {"member": "n = 2 (Hf30Ba2O62)", "note": "In r²SCAN and PBEsol the polar cell lies 26 to 28% of the way from the pure phase to the tetragonal phase, so its piezoelectric constants can be far from an undistorted one's.", "r²SCAN": -2.66, "PBEsol": -2.12, "LDA": -1.47}]}, {"quantity": "the polar phase's d33 with its plane clamped, in pm/V", "methods_and_checks": ["DFT, for one domain at 0 K, from structures that the learned potential PET-MAD proposed. Each functional has its own relaxations. Signs are for an axis along the polarisation, as counted from the fluorite structure. This quantity wasn't checked against measurements in HfO2 or ZrO2."], "members": [{"member": "n = 0 (Hf32O64)", "r²SCAN+rVV10": -1.06, "r²SCAN": -1.33, "PBEsol": -0.92, "LDA": -0.6}, {"member": "n = 1 (Hf31BaO63)", "r²SCAN+rVV10": -1.61, "r²SCAN": -2.4, "PBEsol": -1.5, "LDA": -0.92}, {"member": "n = 2 (Hf30Ba2O62)", "note": "In r²SCAN and PBEsol the polar cell lies 26 to 28% of the way from the pure phase to the tetragonal phase, so its piezoelectric constants can be far from an undistorted one's.", "r²SCAN": 5.2, "PBEsol": 2.5, "LDA": 0.96}]}, {"quantity": "the monoclinic phase's static permittivity normal to the film, with its long axis (when stress-free) at about 55° to the film's normal, its twofold axis at about 55° to the film's normal and the normal within its obtuse angle", "methods_and_checks": ["DFT, for one domain at 0 K, from structures that the learned potential PET-MAD proposed. Each functional has its own relaxations. Against measurements, the static permittivity of stress-free cells in r²SCAN+rVV10 had errors of −31 to +145% (8 values) in HfO2 and its alloys and −11 to +27% (6 values) in ZrO2 and its alloys."], "members": [{"member": "n = 0 (Hf32O64)", "r²SCAN+rVV10": 19.2, "r²SCAN": 19.6, "PBEsol": 20.1, "LDA": 19.2}, {"member": "n = 1 (Hf31BaO63)", "r²SCAN+rVV10": 19.7, "r²SCAN": 20.1, "PBEsol": 20.6, "LDA": 19.6}], "agreement": {"margin": 0.2, "all methods": {"on_each_member's_sign": {"agree": 2, "disagree": 0}, "on_each_pair's_order": {"agree": 1, "disagree": 0}}, "r²SCAN against r²SCAN+rVV10": {"on_each_member's_sign": {"agree": 2, "disagree": 0}, "on_each_pair's_order": {"agree": 1, "disagree": 0}, "mean_difference": 0.4, "mean_absolute_difference_as_percent_of_the_mean_size": 2.1, "mean_absolute_difference_in_changes_between_members_as_percent_of_their_mean_size": 0.0}, "PBEsol against r²SCAN+rVV10": {"on_each_member's_sign": {"agree": 2, "disagree": 0}, "on_each_pair's_order": {"agree": 1, "disagree": 0}, "mean_difference": 0.9, "mean_absolute_difference_as_percent_of_the_mean_size": 4.6, "mean_absolute_difference_in_changes_between_members_as_percent_of_their_mean_size": 0.0}, "LDA against r²SCAN+rVV10": {"on_each_member's_sign": {"agree": 2, "disagree": 0}, "on_each_pair's_order": {"agree": 1, "disagree": 0}, "mean_difference": -0.05, "mean_absolute_difference_as_percent_of_the_mean_size": 0.3, "mean_absolute_difference_in_changes_between_members_as_percent_of_their_mean_size": 20.0}}}, {"quantity": "the tetragonal phase's static permittivity normal to the film, with its fourfold axis at about 55° to the film's normal", "methods_and_checks": ["DFT, for one domain at 0 K, from structures that the learned potential PET-MAD proposed. Each functional has its own relaxations. Against measurements, the static permittivity of stress-free cells in r²SCAN+rVV10 had errors of −31 to +145% (8 values) in HfO2 and its alloys and −11 to +27% (6 values) in ZrO2 and its alloys."], "members": [{"member": "n = 1 (Hf31BaO63)", "note": "In r²SCAN+rVV10 the tetragonal cell has distorted with the cell's own period, and only 44% of the Hf and Zr that could have eight bonds keep them. That can halve its permittivity. The tetragonal phase's ions don't respond linearly to fields of ±1 MV/cm in r²SCAN+rVV10, so its linear values may hold only for much smaller ones.", "r²SCAN+rVV10": 26.1}, {"member": "n = 2 (Hf30Ba2O62)", "note": "In every method the tetragonal cell has distorted with the cell's own period, and only 13 to 18% of the Hf and Zr that could have eight bonds keep them. That can halve its permittivity.", "r²SCAN+rVV10": 23.9, "r²SCAN": 25.0, "PBEsol": 25.0, "LDA": 23.8}]}]}